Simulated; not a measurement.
{"formula": "KTeOF3", "space_group": "P4_2/n", "property": "lattice thermal conductivity", "of": {"temperature_K": 600}, "method": {"name": "the phonons' Boltzmann equation with three-phonon, four-phonon and isotope scattering, and wave-like tunnelling between branches, on forces from r²SCAN", "program": "The DFT code, phono3py 4.13 and FourPhonon 1.3, with our own scripts for the force constants", "known_error": "In our tests near 300 K, some in PBEsol, crystals that were too anharmonic for this method or had imaginary modes came out at 0.3 to 4 times the measured value."}, "notes": ["An element's sites are numbered in the order in which the structure lists them.", "Wavevectors q are in the reciprocal axes of the conventional cell.", "The values leave out spin–orbit coupling.", "The remaining notes are on the crystal's structure and ground state.", "The gap of a halide in r²SCAN is typically 25 to 35% too narrow, by our tests."], "caution": "Some of these results are doubtful; see the notes after them.", "structure": {"origin_choice": 2, "cell": {"a": 10.078, "c": 7.896}, "sites": [["K", "2a", 0.25, 0.25, 0.25], ["K", "2b", 0.25, 0.25, 0.75], ["K", "4c", 0, 0, 0], ["Te", "8g", 0.0939, 0.6192, 0.0397], ["O", "8g", 0.004, 0.0304, 0.6506], ["F", "8g", 0.0105, 0.2356, 0.3918], ["F", "8g", 0.0692, 0.256, 0.9887], ["F", "8g", 0.1055, 0.6888, 0.2796]], "relaxed_in": "r²SCAN", "starting_structure": "a measured one from the Crystallography Open Database"}, "values": {"conductivity_W_per_m_K": null}, "ground_state": {"method": "r²SCAN", "program": "dft", "energy_above_hull_meV_per_atom": 0, "magnetic_order": "none"}, "notes_on_the_results": {"notes": ["The conductivity isn't settled, since at 600 K the calculated widths of its phonons are on average 21.0% of their frequencies, counting none as over 100%, and we trust this perturbation theory only up to 8%. Without four-phonon scattering, whose calculated rates are unsure once they are so high, the mean width would be 12.5%. The fitted force constants give no imaginary phonon.", "The solution itself came to 0.56 W/(m K), as a mean over directions. That and the figures below may be far off, and count as no values. In our tests, crystals that were too anharmonic mostly came out at 0.4 to 0.9 times their measured conductivities, but CuI at 4 times. The force constants were fitted to the forces in 36 randomly displaced supercells, with Born charges found by perturbation theory with r²SCAN.", "By direction, the solution came to 0.59 W/(m K) in the plane of a and b, and 0.50 along c.", "The heat capacity is 2.37 MJ/(m³ K). In displacements as large as classical thermal motion's, the cubic forces are 25% of the harmonic ones. The strongest bonds set that figure, which says little of a loosely held atom. Over all the modes, most of which carry little heat, the phonons' widths are on average 21.0% of their frequencies, and would be 12.5% without four-phonon scattering. Four-phonon collisions make 36% of the scattering of those that carry the heat.", "Half of the heat is carried by phonons below 28 cm⁻¹, and nine tenths below 431, in a spectrum that reaches 704 and whose widest gap runs from 561 to 671. Half is carried by free paths of over 2.3 nm, in modes that hold 0.43% of the heat capacity. Half is carried by phonons that are faster than 1.5 km/s, and half by those that live longer than 1.4 ps. These medians follow whichever modes still carry the heat, so more scattering can raise them.", "By frequency, in steps of 100 cm⁻¹ from zero, the shares of the heat are 77, 7, 2, 2, 6 and 4%, with 1% above 600. By branch, counted from the lowest at each wavevector, the first 6 carry 19, 30, 11, 3, 1 and 1%, and the other 138 together 35%.", "These are the 8 modes with the largest shares of the heat on this mesh of 125 wavevectors, each with its number of equivalent wavevectors, its frequency, speed and lifetime, and their joint share: branch 2 at q = (1/5, 0, 0), ×4, 12 cm⁻¹, 1.8 km/s, 13 ps, 11.5%; branch 2 at q = (1/5, 0, 1/5), ×8, 22 cm⁻¹, 2.1 km/s, 2.5 ps, 5.9%; branch 1 at q = (1/5, 0, 1/5), ×8, 17 cm⁻¹, 1.6 km/s, 4.1 ps, 5.5%; branch 2 at q = (1/5, 1/5, 1/5), ×8, 26 cm⁻¹, 1.8 km/s, 2.9 ps, 4.5%; branch 3 at q = (1/5, 0, 0), ×4, 23 cm⁻¹, 3.2 km/s, 1.6 ps, 4.4%; branch 1 at q = (1/5, 0, 0), ×4, 10 cm⁻¹, 1.5 km/s, 6.8 ps, 4.2%; branch 3 at q = (0, 0, 1/5), ×2, 30 cm⁻¹, 3.3 km/s, 2.0 ps, 4.1%; branch 2 at q = (1/5, 1/5, 0), ×4, 18 cm⁻¹, 1.9 km/s, 3.0 ps, 2.7%. The modes nearest Γ also stand for the longer waves that the mesh misses, so their shares, and those of the lowest frequencies, depend on the mesh. The four-phonon rates are sampled at random, so the lifetime and share of a mode that is scattered mostly that way can be far off.", "It would be 14% higher without four-phonon scattering, the same with one isotope of each element, and the same by relaxation times. Tunnelling between modes gives 82% of it, or 0.46 W/(m K), which is left out of the shares of the heat above. Our own correction for the longest sound waves, which phono3py's mesh samples poorly, gives 3% of the conductivity. In grains of 100 nm, whose walls scatter every phonon, it is 0.55 W/(m K), or 98% as much. That includes 0.46 W/(m K) of tunnelling, which was calculated again with the walls' scattering added to the modes' widths. Of the heat in those grains, tunnelling aside, half is carried below 30 cm⁻¹ and nine tenths below 439, and the lowest three branches carry 58%. With tunnelling, the conductivity within such a grain is 0.58 W/(m K) along a, 0.58 along b and 0.49 along c. Tunnelling isn't calculated again for the mean values without four-phonon scattering and with one isotope of each element, but is held at 0.46 W/(m K).", "By the fitted force constants, the lowest optical mode at Γ is 34 cm⁻¹, with 42% of its kinetic energy on Te, 30% on K (23% on K2) and 23% on F; and the lowest mode of the waves that double the cell, at Z, is 23 cm⁻¹, moving the atoms mostly perpendicular to c, with 48% of its kinetic energy on Te, 24% on F and 23% on K (12% on K2). Under 40 cm⁻¹ the fit can be off by tens of cm⁻¹, and can hide a weak instability. A mode can be low because its atoms are heavy, so these shares needn't show which atom is held most loosely.", "At 600 K its phonons are strongly damped. Heat then also shifts their frequencies, which is left out, and can change the value by a third or more.", "A separate calculation of its harmonic spectrum, by frozen waves, found no imaginary mode at its own wavevectors."]}, "run_times": {"this_property": ["Drawing of randomly displaced supercells: 3 s on 4 vCPUs (AMD EPYC).", "r²SCAN single point, 40 runs: from 11 s (144 atoms, 1 k-point) to 82 s (240 atoms, 2 k-points) on 16 vCPUs, summing to 21 min.", "r²SCAN DFPT permittivity and Born charges with their ground state (48 atoms, 3×3×3 k-mesh, further k-points of its own for the field's response): 33 s on 16 vCPUs (AMD EPYC).", "phono3py and FourPhonon, phonon Boltzmann transport with three-phonon scattering and randomly sampled four-phonon processes, after a fit of force constants to given forces (48 atoms, 125 three-phonon q-points): 10 min on 16 vCPUs (AMD EPYC).", "Together these used 8.3 vCPU-hours."]}}